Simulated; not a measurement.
{"series": "Gd on Ba's site in different crystals", "what_changes": "the host, in order of its band gap", "about": "These values are gathered from the members' own records, and the series may have further members that aren't given here. A pair of members is compared in the methods that have both. The methods disagree on it if two put it in opposite orders, each by more than any stated margin, and it's otherwise too close to tell if one is within that margin. Signs are counted likewise. A percentage is null where the mean size is within the margin. Agreement between methods doesn't show that they're right.", "quantities": [{"quantity": "formation energy from the elements at 0 K, with the Fermi level in mid-gap, in eV", "methods_and_checks": ["The guest comes from its element at 0 K, and any atom that it replaces returns to its own, so no compound limits their chemical potentials. The Fermi level is in the middle of HSE06's gap, and each method has its own lowest charge there. The elements have r²SCAN's structures and magnetic orders in each method, but for weak moments and moves worth under 0.05 eV, and any change that r²SCAN found in a larger supercell is added in each. Unless it's noted otherwise, the r²SCAN and rev-vdW-DF2 values are VASP's, shifted by our DFT code's difference from it on single points in r²SCAN. The HSE06 value comes from the same code and supercells as its levels, with no dispersion forces. The rev-vdW-DF2 value comes from single points in VASP on r²SCAN's structures and spins, at each charge within 0.5 eV of the lowest in r²SCAN. HSE06's and rev-vdW-DF2's formation energies haven't been checked against measurements."], "members": [{"member": "BaTiO3 (P4mm)", "note": "The shift of VASP's values is 0.29 eV upwards. The 4f electrons of Gd are held in the core, in the metal too, which may move all these values alike by some tenths of an eV. The host is probably unstable at 0 K. Its 4f electrons are held in the core.", "r²SCAN": -2.01, "HSE06": -2.11, "rev-vdW-DF2": -1.62}, {"member": "BaTiO3 (R3m)", "note": "The shift of VASP's values is 0.30 eV upwards. The 4f electrons of Gd are held in the core, in the metal too, which may move all these values alike by some tenths of an eV. Its 4f electrons are held in the core.", "r²SCAN": -1.67, "HSE06": -1.73, "rev-vdW-DF2": -1.31}], "agreement": {"margin": 0.1, "all methods": {"on_each_member's_sign": {"agree": 2, "disagree": 0}, "on_each_pair's_order": {"agree": 1, "disagree": 0}}, "HSE06 against r²SCAN": {"on_each_member's_sign": {"agree": 2, "disagree": 0}, "on_each_pair's_order": {"agree": 1, "disagree": 0}, "mean_difference": -0.08, "mean_absolute_difference_as_percent_of_the_mean_size": 4.3, "mean_absolute_difference_in_changes_between_members_as_percent_of_their_mean_size": 11.8}, "rev-vdW-DF2 against r²SCAN": {"on_each_member's_sign": {"agree": 2, "disagree": 0}, "on_each_pair's_order": {"agree": 1, "disagree": 0}, "mean_difference": 0.375, "mean_absolute_difference_as_percent_of_the_mean_size": 20.4, "mean_absolute_difference_in_changes_between_members_as_percent_of_their_mean_size": 8.8}}}]}